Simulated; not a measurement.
{"formula": "LaSnF7", "space_group": "P2_1/c", "property": "effective masses", "method": {"name": "r²SCAN without spin–orbit coupling or phonons, as the bare bands' conductivity masses, averaged over each edge's carriers at 300 K", "program": "The DFT code and BoltzTraP2 26.3.1", "known_error": "We have no test on bands as narrow as its holes', whose masses depend strongly on the functional, and whose real carriers often hop as small polarons, while in our tests the electrons' masses of 12 semiconductors were 8% off HSE06's."}, "notes": ["A carrier's mass is the harmonic mean over directions.", "The distance to the next band is the least at one k-point, among the states within 0.1 eV of the edge.", "A density-of-states mass gives the effective density of states at 300 K, and can lie under the conductivity mass where a band isn't parabolic.", "Values are capped at 50 mₑ. A heavier mass is only rough, and the interpolation's noise can make it far too light.", "The remaining notes are on the crystal's structure and ground state.", "The gap of a halide in r²SCAN is typically 25 to 35% too narrow, by our tests."], "values": {"electron_mass_mₑ": 0.98, "electron_masses_by_direction_mₑ": {"at 4° from the normal to the ab plane": 0.83, "along b": 1.1, "at 4° from a": 1.1}, "electron_density_of_states_mass_mₑ": 0.94, "effective_density_of_conduction_states_at_300_K_per_cm3": 2.3e+19, "conduction_bottom_at": "Γ", "distance_to_the_next_conduction_band_eV": 0.38, "hole_mass_mₑ": 20, "hole_masses_by_direction_mₑ": {"along b": 7.0, "at 7° from c": "over 50", "at 7° from the normal to the bc plane": "over 50"}, "hole_density_of_states_mass_mₑ": 17, "effective_density_of_valence_states_at_300_K_per_cm3": 1.8e+21, "valence_top_at": "Γ", "distance_to_the_next_valence_band_eV": 0.0}, "structure": {"cell": {"a": 9.32, "b": 5.746, "c": 12.536, "beta": 118.23}, "sites": [["La", "4e", 0.1889, 0.2409, 0.2645], ["Sn", "4e", 0.2734, 0.7446, 0.0424], ["F", "4e", 0.0342, 0.7387, 0.9484], ["F", "4e", 0.037, 0.6008, 0.7313], ["F", "4e", 0.2592, 0.5523, 0.1678], ["F", "4e", 0.2697, 0.0219, 0.1335], ["F", "4e", 0.2833, 0.0414, 0.4585], ["F", "4e", 0.2878, 0.5571, 0.4196], ["F", "4e", 0.4876, 0.2344, 0.363]], "relaxed_in": "r²SCAN", "starting_structure": "a calculated one from the Materials Project"}, "ground_state": {"method": "r²SCAN", "program": "dft", "energy_above_hull_meV_per_atom": 0, "magnetic_order": "none"}, "notes_on_the_results": {"notes": ["Holes, whose edge lies at Γ: 6.96 mₑ along b, 320 at 7° from c and 980 at 7° from the normal to the bc plane, with a harmonic mean of 20.3. Their density-of-states mass, with all bands and valleys, is 17.2 mₑ. At the edge's own wavevector, the next band lies 0.01 eV lower. Among the states within 0.1 eV of the edge, that vertical distance falls to zero."]}, "run_times": {"this_property": ["r²SCAN single point with band energies, 6 runs (36 atoms, 18 k-points): from 10 s (bands at 5 k-points) to 91 s (bands at 320 k-points) on 16 vCPUs (AMD EPYC), summing to 4.6 min.", "BoltzTraP2, band interpolation and Boltzmann transport (36 atoms, 17 bands, 358 irreducible k-points): 18 s on 4 vCPUs (AMD EPYC).", "Together these used 75 vCPU-minutes."]}}